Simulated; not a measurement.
{"formula": "CrXeF6", "space_group": "P2_1/c", "property": "altermagnetism and spin splitting", "method": {"name": "r²SCAN+U+rVV10 (U = 1 eV on Cr)", "program": "dft", "known_error": "Its classing of a given order agreed with a second analysis for all 137 antiferromagnets in our tests, so it is as sure as the calculated order and structure."}, "notes": ["The values leave out spin–orbit coupling.", "The remaining notes are on the crystal's structure and ground state.", "In our tests on five chlorides and bromides, the gap in r²SCAN with a U was up to 1.5 eV too narrow. We have tested no fluoride, whose gap may be several eV too narrow.", "r²SCAN+U+rVV10 can choose the wrong magnetic order, or give one to a crystal that really has none."], "caution": "Some of these results are doubtful; see the notes after them.", "values": {"is_altermagnet": false, "largest_spin_moment_within_a_sphere_μB": 1.56, "best_other_order_less_best_altermagnet_meV_per_magnetic_atom": 0.0}, "structure": {"cell": {"a": 7.339, "b": 7.192, "c": 12.325, "beta": 126.73}, "sites": [["Cr", "4e", 0.0119, 0.0942, 0.259], ["Xe", "4e", 0.3801, 0.6544, 0.6126], ["F", "4e", 0.0316, 0.1524, 0.8104], ["F", "4e", 0.1037, 0.1553, 0.1602], ["F", "4e", 0.1593, 0.549, 0.1887], ["F", "4e", 0.2715, 0.0475, 0.4087], ["F", "4e", 0.2953, 0.6488, 0.4147], ["F", "4e", 0.4744, 0.6508, 0.7973]], "relaxed_in": "r²SCAN+U+rVV10 (U = 1 eV on Cr)", "starting_structure": "a measured one from the Crystallography Open Database"}, "ground_state": {"method": "r²SCAN+U+rVV10", "program": "dft", "energy_above_hull_meV_per_atom": 4, "magnetic_order": "antiferromagnetic"}, "notes_on_the_results": {"notes": ["In the calculated order, spins are opposed in all of the Cr–Cr pairs at 3.60 Å. The real crystal's pattern can be another.", "It isn't an altermagnet, since an inversion takes one spin's atoms to the other's, which makes the two spins' bands the same at every k-point. Of the orders that were searched, the best altermagnet lies within 0.5 meV per Cr of it, which is too close to rank. That compares the best order of each sort on the structure and k-points of the search's rougher runs, and so leaves out what each gains by relaxing. The two oppose about the same shares of the near pairs of spins, so a list of orders by those shares may show them as one.", "The remaining notes are on the crystal's structure and ground state.", "Its volume ends 5% smaller than in the measured structure from which it began. The calculation leaves out thermal and zero-point expansion."]}}